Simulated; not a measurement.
{"material": "amorphous Si₀.₆La₀.₄O₁.₈ on InGaAs₂", "family": "amorphous insulators on silicon, germanium and other cubic channels", "design": {"channel": "InGaAs2", "host": "Si", "guest": "La", "share": 0.4, "nitrogen": 0}, "what": "one periodic stack of amorphous Si₀.₆La₀.₄O₁.₈ and InGaAs₂(001), with two interfaces", "formula": "Ga24In24La20As40O102Si30", "method": "A stack is periodic, with two abrupt interfaces on InGaAs₂(001), and has no native oxide, interlayer, hydrogen or fixed charge. Both of the channel's faces end in Ga and In. The insulator has just enough extra anions to take the electrons of the faces' cut bonds. The channel is an unstrained, ordered cell of eight atoms, and not a random alloy. The insulator was melted and quenched between the faces by the learned potential PET-MAD, with every mass set to 25 u, under restraints that keep the channel whole, its back bonds free of anions, the anions apart and the film unpolarised. Then r²SCAN relaxed it for up to about eight steps at one k-point, with the channel's inner planes held, and lined up the two sides by the potentials at their atoms. The insulator's edges are medians over 6 cells of the glass alone, which PET-MAD quenched and r²SCAN relaxed. They are from PBE0 with 1/ε∞ of exact exchange, in one snapshot of PET-MAD's zero-point and 300 K vibrations. The channel's edges are HSE06's at r²SCAN's lattice, with the valence edge raised as spin–orbit coupling raises r²SCAN's. The code is our DFT code, but for the channel's lattice and spin–orbit shift and the glass's ε∞, which are VASP's.", "check_against_measurements": {"summary": "This method failed its check, against internal photoemission from one group on 12 channels and photoemission from seven groups on silicon. Between channels, a change in the insulator's conduction edge over the channel's valence edge was 0.68 eV off (root mean square), where 0.5 was allowed and predicting no change gives 0.70. A change of insulator was 0.69 eV off for electrons, against 0.64, and 0.87 for holes, against 0.92. Without silica, both were about twice as far off as predicting no change. Against internal photoemission, the conduction edges of insulators other than silica lay 0.5 eV too low on silicon, on average, and 0.5 eV too high on germanium. Barriers for holes were 0.7 eV too high on average, and Al₂O₃'s and HfO₂'s on silicon 0.9 to 2.3 eV too high. Nine of the alloy channels weren't compared, SiGe among them. The channel's gap, which the barrier for electrons subtracts, is unchecked, as are the density, the permittivity and the bonds.", "properties": {}}, "caveats": ["The potential feels no long-range field, and it sets where the ions near the interface end up, and so the interface's dipole. Melting eight pairs again in r²SCAN moved their mean barriers by up to 0.7 eV, and the standard errors leave that out.", "A stack has a gap if r²SCAN gives it over 0.3 eV at its one k-point. The others are averaged in, and the mean is unsound if they are the majority.", "By our own rule, a cell is partly crystallised if its cations' strongest Bragg peak is over half a perfect crystal's. Glassy ones have 0.15 to 0.4 of it, and some lie between.", "The hybrid's gaps of these glasses can miss those of real films by about 2 eV either way. Silica's is 9.9 eV against a measured 8.9 (Afanas'ev and Stesmans, 2000)."], "this_stack": {"electron_barrier_ev": 3.831, "hole_barrier_ev": 3.003, "r2scan_gap_at_one_k_point_ev": 1.545}, "mean_of_all_stacks": {"electron_barrier_ev": 3.786, "hole_barrier_ev": 3.048, "percent_with_a_gap": 100.0}, "partly_crystallised": false, "strongest_bragg_peak_of_the_cations": 0.176, "mean_atom_of_the_channel_faces": {"bonds_to_insulator_anions": 2.125, "bonds_to_insulator_cations": 0.0, "bonds_along_the_face": 0.0, "share_with_under_four_bonds": 0.062}, "largest_force_left_ev_angstrom": 0.13, "quench_ps": 13.8, "structure_from_learned_potential": {"lattice_angstrom": [[11.782, 0.0, 0.0], [0.0, 11.782, 0.0], [0.0, 0.0, 32.827]], "sites_fractional": [["Ga", 0.958, 0.9987, 0.4365], ["In", 0.2553, 0.2782, 0.4679], ["Ga", 0.9828, 0.5249, 0.4458], ["In", 0.1947, 0.7461, 0.4508], ["Ga", 0.5425, 0.0447, 0.4333], ["In", 0.7827, 0.2933, 0.4464], ["Ga", 0.4981, 0.4835, 0.4467], ["In", 0.756, 0.773, 0.4449], ["As", 0.1085, 0.3744, 0.4118], ["As", 0.3812, 0.1493, 0.409], ["As", 0.1019, 0.882, 0.3996], ["As", 0.3756, 0.6329, 0.4106], ["As", 0.6162, 0.3718, 0.4015], ["As", 0.8742, 0.1424, 0.3954], ["As", 0.6045, 0.8712, 0.4011], ["As", 0.8828, 0.6451, 0.3978], ["Ga", 0.0087, 0.2557, 0.3581], ["In", 0.258, 0.008, 0.361], ["Ga", 0.0039, 0.7529, 0.354], ["In", 0.2469, 0.4981, 0.3635], ["Ga", 0.4997, 0.2488, 0.3575], ["In", 0.7465, 0.9975, 0.3567], ["Ga", 0.4871, 0.743, 0.359], ["In", 0.7515, 0.5038, 0.3582], ["As", 0.1151, 0.125, 0.314], ["As", 0.385, 0.375, 0.314], ["As", 0.1151, 0.625, 0.314], ["As", 0.385, 0.875, 0.314], ["As", 0.6151, 0.125, 0.314], ["As", 0.885, 0.375, 0.314], ["As", 0.6151, 0.625, 0.314], ["As", 0.885, 0.875, 0.314], ["Ga", 0.0, 0.0, 0.2692], ["In", 0.25, 0.25, 0.2692], ["Ga", 0.0, 0.5, 0.2692], ["In", 0.25, 0.75, 0.2692], ["Ga", 0.5, 0.0, 0.2692], ["In", 0.75, 0.25, 0.2692], ["Ga", 0.5, 0.5, 0.2692], ["In", 0.75, 0.75, 0.2692], ["As", 0.1151, 0.375, 0.2243], ["As", 0.385, 0.125, 0.2243], ["As", 0.1151, 0.875, 0.2243], ["As", 0.385, 0.625, 0.2243], ["As", 0.6151, 0.375, 0.2243], ["As", 0.885, 0.125, 0.2243], ["As", 0.6151, 0.875, 0.2243], ["As", 0.885, 0.625, 0.2243], ["Ga", 0.0, 0.25, 0.1794], ["In", 0.25, 0.0, 0.1794], ["Ga", 0.0, 0.75, 0.1794], ["In", 0.25, 0.5, 0.1794], ["Ga", 0.5, 0.25, 0.1794], ["In", 0.75, 0.0, 0.1794], ["Ga", 0.5, 0.75, 0.1794], ["In", 0.75, 0.5, 0.1794], ["As", 0.1151, 0.125, 0.1346], ["As", 0.385, 0.375, 0.1346], ["As", 0.1151, 0.625, 0.1346], ["As", 0.385, 0.875, 0.1346], ["As", 0.6151, 0.125, 0.1346], ["As", 0.885, 0.375, 0.1346], ["As", 0.6151, 0.625, 0.1346], ["As", 0.885, 0.875, 0.1346], ["Ga", 0.998, 0.9991, 0.0901], ["In", 0.2581, 0.2425, 0.0901], ["Ga", 0.9989, 0.5025, 0.0895], ["In", 0.2561, 0.7416, 0.0869], ["Ga", 0.5073, 0.9883, 0.0904], ["In", 0.7606, 0.2443, 0.0894], ["Ga", 0.5041, 0.5001, 0.0918], ["In", 0.7567, 0.7456, 0.0862], ["As", 0.1264, 0.3782, 0.0462], ["As", 0.3981, 0.1139, 0.0466], ["As", 0.1129, 0.8772, 0.0455], ["As", 0.4064, 0.6225, 0.0438], ["As", 0.6348, 0.3873, 0.0498], ["As", 0.8993, 0.1242, 0.0401], ["As", 0.6136, 0.8651, 0.0396], ["As", 0.8974, 0.622, 0.0389], ["Ga", 0.0556, 0.2307, 0.0011], ["In", 0.2494, 0.0015, 0.0033], ["Ga", 0.0333, 0.7455, 0.9944], ["In", 0.2936, 0.4686, 0.0046], ["Ga", 0.5156, 0.2568, 0.0127], ["In", 0.731, 0.0209, 0.0022], ["Ga", 0.5309, 0.7278, 0.9814], ["In", 0.7489, 0.5053, 0.9924], ["La", 0.0559, 0.4698, 0.6398], ["Si", 0.8546, 0.9216, 0.6851], ["Si", 0.7426, 0.5479, 0.4969], ["La", 0.7993, 0.6105, 0.8888], ["O", 0.8121, 0.0011, 0.8277], ["Si", 0.3444, 0.4733, 0.6911], ["O", 0.4127, 0.3546, 0.6938], ["Si", 0.5385, 0.5503, 0.8431], ["Si", 0.2676, 0.8738, 0.5448], ["La", 0.5799, 0.3242, 0.6452], ["Si", 0.1747, 0.8227, 0.7824], ["O", 0.3022, 0.8695, 0.9666], ["O", 0.3149, 0.1614, 0.5657], ["O", 0.2385, 0.739, 0.9056], ["O", 0.3665, 0.4326, 0.7868], ["O", 0.3708, 0.0059, 0.62], ["O", 0.2094, 0.1218, 0.4882], ["O", 0.26, 0.7735, 0.5108], ["La", 0.7529, 0.1969, 0.8313], ["Si", 0.2668, 0.2871, 0.5762], ["O", 0.6146, 0.5257, 0.4806], ["O", 0.5311, 0.1019, 0.5778], ["O", 0.8606, 0.2767, 0.5592], ["Si", 0.2749, 0.7403, 0.9536], ["O", 0.223, 0.3509, 0.8496], ["O", 0.0323, 0.142, 0.5417], ["Si", 0.91, 0.1898, 0.5263], ["La", 0.4896, 0.4681, 0.9308], ["O", 0.644, 0.8264, 0.6212], ["O", 0.5042, 0.5182, 0.6264], ["La", 0.9845, 0.0025, 0.7841], ["La", 0.0707, 0.1529, 0.6607], ["Si", 0.1276, 0.4128, 0.7361], ["O", 0.9154, 0.8869, 0.7269], ["Si", 0.9433, 0.2391, 0.9186], ["O", 0.6758, 0.345, 0.7878], ["O", 0.6627, 0.9347, 0.5211], ["Si", 0.7923, 0.4519, 0.7066], ["O", 0.8471, 0.7821, 0.8529], ["Si", 0.4034, 0.0595, 0.5757], ["O", 0.0589, 0.6771, 0.661], ["O", 0.7266, 0.9813, 0.9415], ["O", 0.235, 0.4918, 0.7212], ["La", 0.0584, 0.5277, 0.9401], ["O", 0.8085, 0.4854, 0.8309], ["O", 0.2309, 0.0861, 0.8752], ["La", 0.062, 0.7666, 0.8693], ["Si", 0.8293, 0.2832, 0.6073], ["O", 0.6567, 0.8883, 0.8718], ["O", 0.8154, 0.0854, 0.5247], ["O", 0.2531, 0.45, 0.942], ["O", 0.0936, 0.3389, 0.6969], ["O", 0.2024, 0.7378, 0.7451], ["O", 0.1575, 0.9586, 0.5442], ["O", 0.5882, 0.1742, 0.7039], ["La", 0.6946, 0.0043, 0.587], ["O", 0.399, 0.6723, 0.9508], ["O", 0.7497, 0.5106, 0.5443], ["O", 0.9696, 0.1386, 0.7236], ["Si", 0.8711, 0.2203, 0.741], ["O", 0.5187, 0.0262, 0.9054], ["O", 0.7774, 0.6793, 0.4946], ["O", 0.6611, 0.1012, 0.4642], ["O", 0.734, 0.993, 0.6889], ["O", 0.029, 0.9902, 0.4839], ["O", 0.4153, 0.3404, 0.9819], ["Si", 0.6986, 0.2437, 0.945], ["La", 0.4259, 0.7768, 0.8752], ["O", 0.8522, 0.8311, 0.5887], ["Si", 0.7233, 0.4743, 0.793], ["O", 0.1816, 0.6712, 0.9819], ["O", 0.1901, 0.9595, 0.7739], ["O", 0.0645, 0.1563, 0.8264], ["O", 0.6067, 0.5505, 0.7993], ["O", 0.1758, 0.1499, 0.9791], ["La", 0.0131, 0.3951, 0.8265], ["O", 0.7312, 0.1943, 0.6191], ["O", 0.5324, 0.7694, 0.7404], ["O", 0.9448, 0.2789, 0.6329], ["O", 0.4188, 0.6172, 0.8358], ["O", 0.1769, 0.9439, 0.6512], ["O", 0.3343, 0.5754, 0.5731], ["Si", 0.7684, 0.7677, 0.6195], ["O", 0.8983, 0.2665, 0.7861], ["O", 0.4273, 0.5741, 0.7059], ["O", 0.6319, 0.1751, 0.9815], ["O", 0.9427, 0.535, 0.5884], ["O", 0.0126, 0.5611, 0.8734], ["O", 0.1012, 0.6009, 0.4729], ["La", 0.2528, 0.2567, 0.921], ["O", 0.8618, 0.515, 0.9437], ["O", 0.7492, 0.6321, 0.6136], ["O", 0.8326, 0.209, 0.9468], ["O", 0.2565, 0.8234, 0.5916], ["La", 0.9843, 0.679, 0.7248], ["O", 0.5858, 0.9907, 0.7505], ["O", 0.9364, 0.9831, 0.6519], ["O", 0.4685, 0.8794, 0.8072], ["O", 0.3756, 0.4185, 0.4736], ["Si", 0.5696, 0.8653, 0.7733], ["O", 0.0531, 0.9561, 0.8567], ["Si", 0.0934, 0.083, 0.8663], ["O", 0.3468, 0.2194, 0.7933], ["O", 0.6176, 0.6032, 0.9675], ["O", 0.5522, 0.829, 0.9368], ["La", 0.3666, 0.6475, 0.7679], ["O", 0.7866, 0.5167, 0.7516], ["O", 0.038, 0.4985, 0.7571], ["Si", 0.2796, 0.3378, 0.8051], ["Si", 0.2974, 0.8957, 0.6345], ["La", 0.0406, 0.8236, 0.6186], ["La", 0.5033, 0.3049, 0.7573], ["O", 0.5957, 0.6347, 0.877], ["La", 0.335, 0.037, 0.8158], ["Si", 0.7372, 0.0113, 0.4923], ["O", 0.6676, 0.3755, 0.9486], ["O", 0.8306, 0.3182, 0.7106], ["Si", 0.3817, 0.4932, 0.6074], ["O", 0.0404, 0.7995, 0.7923], ["O", 0.8379, 0.4707, 0.4696], ["Si", 0.7576, 0.8768, 0.8375], ["O", 0.8194, 0.9383, 0.4605], ["O", 0.167, 0.3344, 0.7745], ["O", 0.9159, 0.2454, 0.4822], ["O", 0.0259, 0.3119, 0.9494], ["O", 0.544, 0.1431, 0.8362], ["O", 0.5286, 0.4278, 0.8632], ["Si", 0.5302, 0.1538, 0.885], ["O", 0.3755, 0.8098, 0.6596], ["O", 0.2253, 0.348, 0.5332], ["Si", 0.6644, 0.0721, 0.7216], ["O", 0.8997, 0.2951, 0.8769], ["O", 0.6625, 0.4444, 0.6907], ["O", 0.9927, 0.7316, 0.9409], ["O", 0.762, 0.1312, 0.7515], ["O", 0.1733, 0.2875, 0.6117], ["O", 0.0271, 0.1331, 0.9069], ["O", 0.6898, 0.8348, 0.7961], ["O", 0.8908, 0.5203, 0.6832], ["O", 0.3827, 0.3591, 0.5921], ["Si", 0.621, 0.9339, 0.917], ["La", 0.2607, 0.5386, 0.5135], ["Si", 0.1124, 0.0587, 0.5133], ["O", 0.3799, 0.9549, 0.5427], ["Si", 0.8075, 0.5261, 0.5886], ["O", 0.8241, 0.7916, 0.666], ["O", 0.6581, 0.1999, 0.8995], ["O", 0.7655, 0.4083, 0.6125], ["La", 0.5313, 0.7047, 0.6678], ["O", 0.4363, 0.2359, 0.9034], ["O", 0.252, 0.7923, 0.8223], ["O", 0.2889, 0.4965, 0.6458]]}, "structure_after_r2scan": {"lattice_angstrom": [[11.782, 0.0, 0.0], [0.0, 11.782, 0.0], [0.0, 0.0, 32.827]], "sites_fractional": [["Ga", 0.9614, 0.9981, 0.4361], ["In", 0.2599, 0.2703, 0.4704], ["Ga", 0.983, 0.5212, 0.4459], ["In", 0.1953, 0.7394, 0.4511], ["Ga", 0.5443, 0.044, 0.435], ["In", 0.7834, 0.2893, 0.4478], ["Ga", 0.497, 0.4825, 0.4476], ["In", 0.7551, 0.7723, 0.4476], ["As", 0.1099, 0.3696, 0.4127], ["As", 0.3833, 0.1484, 0.4096], ["As", 0.1032, 0.8778, 0.3999], ["As", 0.3766, 0.6323, 0.4106], ["As", 0.6161, 0.3689, 0.4028], ["As", 0.8757, 0.1432, 0.3956], ["As", 0.6047, 0.8698, 0.4022], ["As", 0.8812, 0.6446, 0.399], ["Ga", 0.0095, 0.2565, 0.3583], ["In", 0.2576, 0.0074, 0.3619], ["Ga", 0.0023, 0.751, 0.3544], ["In", 0.2461, 0.4967, 0.3644], ["Ga", 0.5004, 0.2493, 0.3578], ["In", 0.7465, 0.9973, 0.3576], ["Ga", 0.4871, 0.7427, 0.359], ["In", 0.7501, 0.5023, 0.3592], ["As", 0.1151, 0.125, 0.314], ["As", 0.385, 0.375, 0.314], ["As", 0.1151, 0.625, 0.314], ["As", 0.385, 0.875, 0.314], ["As", 0.6151, 0.125, 0.314], ["As", 0.885, 0.375, 0.314], ["As", 0.6151, 0.625, 0.314], ["As", 0.885, 0.875, 0.314], ["Ga", 0.0, 0.0, 0.2692], ["In", 0.25, 0.25, 0.2692], ["Ga", 0.0, 0.5, 0.2692], ["In", 0.25, 0.75, 0.2692], ["Ga", 0.5, 0.0, 0.2692], ["In", 0.75, 0.25, 0.2692], ["Ga", 0.5, 0.5, 0.2692], ["In", 0.75, 0.75, 0.2692], ["As", 0.1151, 0.375, 0.2243], ["As", 0.385, 0.125, 0.2243], ["As", 0.1151, 0.875, 0.2243], ["As", 0.385, 0.625, 0.2243], ["As", 0.6151, 0.375, 0.2243], ["As", 0.885, 0.125, 0.2243], ["As", 0.6151, 0.875, 0.2243], ["As", 0.885, 0.625, 0.2243], ["Ga", 0.0, 0.25, 0.1794], ["In", 0.25, 0.0, 0.1794], ["Ga", 0.0, 0.75, 0.1794], ["In", 0.25, 0.5, 0.1794], ["Ga", 0.5, 0.25, 0.1794], ["In", 0.75, 0.0, 0.1794], ["Ga", 0.5, 0.75, 0.1794], ["In", 0.75, 0.5, 0.1794], ["As", 0.1151, 0.125, 0.1346], ["As", 0.385, 0.375, 0.1346], ["As", 0.1151, 0.625, 0.1346], ["As", 0.385, 0.875, 0.1346], ["As", 0.6151, 0.125, 0.1346], ["As", 0.885, 0.375, 0.1346], ["As", 0.6151, 0.625, 0.1346], ["As", 0.885, 0.875, 0.1346], ["Ga", 0.995, 0.0012, 0.0902], ["In", 0.2553, 0.2441, 0.0903], ["Ga", 0.9961, 0.5035, 0.0898], ["In", 0.2547, 0.7438, 0.0876], ["Ga", 0.5061, 0.9897, 0.0899], ["In", 0.7584, 0.2456, 0.0892], ["Ga", 0.5022, 0.502, 0.0916], ["In", 0.7535, 0.7487, 0.0863], ["As", 0.1195, 0.3763, 0.0476], ["As", 0.3896, 0.1116, 0.0469], ["As", 0.1082, 0.8756, 0.0472], ["As", 0.4006, 0.6239, 0.0439], ["As", 0.6267, 0.3843, 0.0499], ["As", 0.8917, 0.1218, 0.0398], ["As", 0.608, 0.8655, 0.0397], ["As", 0.8901, 0.6204, 0.0403], ["Ga", 0.0466, 0.2287, 0.0026], ["In", 0.2405, 0.9992, 0.0031], ["Ga", 0.0253, 0.7436, 0.9974], ["In", 0.28, 0.4724, 0.0053], ["Ga", 0.5013, 0.2573, 0.0131], ["In", 0.7203, 0.0238, 0.0004], ["Ga", 0.5175, 0.7274, 0.9821], ["In", 0.7349, 0.5057, 0.9935], ["La", 0.0547, 0.4712, 0.6406], ["Si", 0.8541, 0.9216, 0.6846], ["Si", 0.7434, 0.5453, 0.4972], ["La", 0.7758, 0.6019, 0.8899], ["O", 0.7915, 0.9971, 0.8306], ["Si", 0.3453, 0.4626, 0.6989], ["O", 0.4148, 0.3452, 0.7021], ["Si", 0.5119, 0.5433, 0.8423], ["Si", 0.2663, 0.8643, 0.5446], ["La", 0.5815, 0.3253, 0.6521], ["Si", 0.1561, 0.8258, 0.7853], ["O", 0.2808, 0.8671, 0.9644], ["O", 0.2999, 0.1448, 0.5731], ["O", 0.2205, 0.7258, 0.9062], ["O", 0.3602, 0.4011, 0.7935], ["O", 0.3896, 0.9832, 0.619], ["O", 0.2137, 0.1131, 0.4909], ["O", 0.2596, 0.7627, 0.5111], ["La", 0.7536, 0.1999, 0.8328], ["Si", 0.2596, 0.2758, 0.5788], ["O", 0.6155, 0.528, 0.4801], ["O", 0.5238, 0.0998, 0.5718], ["O", 0.8616, 0.2682, 0.5617], ["Si", 0.2589, 0.7353, 0.9536], ["O", 0.1971, 0.3445, 0.8533], ["O", 0.0324, 0.133, 0.5428], ["Si", 0.9104, 0.1832, 0.528], ["La", 0.4728, 0.4713, 0.9313], ["O", 0.6462, 0.8239, 0.6204], ["O", 0.4885, 0.513, 0.626], ["La", 0.9624, 0.0021, 0.7848], ["La", 0.0667, 0.1571, 0.6629], ["Si", 0.123, 0.4174, 0.74], ["O", 0.9108, 0.8872, 0.7273], ["Si", 0.9241, 0.2438, 0.9223], ["O", 0.6547, 0.3389, 0.7895], ["O", 0.6618, 0.9292, 0.5182], ["Si", 0.7825, 0.462, 0.707], ["O", 0.8295, 0.7777, 0.8564], ["Si", 0.3994, 0.0493, 0.5754], ["O", 0.0592, 0.6758, 0.6604], ["O", 0.709, 0.9819, 0.94], ["O", 0.2399, 0.4889, 0.7302], ["La", 0.0451, 0.5292, 0.9398], ["O", 0.7841, 0.4785, 0.8329], ["O", 0.1941, 0.0962, 0.8769], ["La", 0.0403, 0.7685, 0.8719], ["Si", 0.8237, 0.2788, 0.609], ["O", 0.6363, 0.8747, 0.8729], ["O", 0.8153, 0.0794, 0.5258], ["O", 0.2398, 0.4518, 0.943], ["O", 0.0904, 0.3493, 0.6994], ["O", 0.1915, 0.7445, 0.7479], ["O", 0.1529, 0.9455, 0.5447], ["O", 0.5849, 0.1699, 0.705], ["La", 0.6817, 0.0015, 0.5857], ["O", 0.3853, 0.6712, 0.9513], ["O", 0.7474, 0.5055, 0.5443], ["O", 0.9584, 0.1514, 0.7242], ["Si", 0.8559, 0.2304, 0.7401], ["O", 0.5045, 0.0248, 0.901], ["O", 0.7825, 0.6758, 0.4962], ["O", 0.6652, 0.1025, 0.4643], ["O", 0.7342, 0.9933, 0.6895], ["O", 0.0308, 0.9856, 0.4836], ["O", 0.4015, 0.3423, 0.983], ["Si", 0.6797, 0.2469, 0.9454], ["La", 0.4117, 0.7674, 0.8761], ["O", 0.856, 0.8306, 0.5883], ["Si", 0.7018, 0.4681, 0.7938], ["O", 0.1716, 0.6666, 0.9845], ["O", 0.1669, 0.963, 0.7764], ["O", 0.0093, 0.1596, 0.8313], ["O", 0.5869, 0.5468, 0.8002], ["O", 0.1651, 0.1473, 0.9803], ["La", 0.9952, 0.4028, 0.8272], ["O", 0.7229, 0.1919, 0.6203], ["O", 0.5321, 0.7683, 0.7387], ["O", 0.9356, 0.2759, 0.6367], ["O", 0.3958, 0.6145, 0.8331], ["O", 0.1892, 0.9324, 0.6509], ["O", 0.2901, 0.5511, 0.5811], ["Si", 0.7712, 0.7673, 0.6185], ["O", 0.8801, 0.2873, 0.7837], ["O", 0.4286, 0.5676, 0.7089], ["O", 0.6141, 0.1752, 0.9813], ["O", 0.9406, 0.5292, 0.5883], ["O", 0.9899, 0.5648, 0.8747], ["O", 0.1012, 0.5958, 0.4733], ["La", 0.2388, 0.2577, 0.9222], ["O", 0.8486, 0.5172, 0.9458], ["O", 0.75, 0.6308, 0.6131], ["O", 0.8135, 0.2167, 0.9509], ["O", 0.2621, 0.8116, 0.5908], ["La", 0.9831, 0.6823, 0.7242], ["O", 0.5841, 0.9889, 0.7519], ["O", 0.9414, 0.9838, 0.6536], ["O", 0.4555, 0.8689, 0.8048], ["O", 0.3756, 0.4162, 0.4746], ["Si", 0.5632, 0.8622, 0.7728], ["O", 0.0306, 0.957, 0.8578], ["Si", 0.0569, 0.0866, 0.8693], ["O", 0.3094, 0.1943, 0.8002], ["O", 0.6095, 0.6084, 0.9668], ["O", 0.5302, 0.8342, 0.939], ["La", 0.3657, 0.6667, 0.7646], ["O", 0.77, 0.5126, 0.7538], ["O", 0.0355, 0.507, 0.7601], ["Si", 0.2581, 0.3219, 0.8098], ["Si", 0.308, 0.8788, 0.6344], ["La", 0.046, 0.8252, 0.6177], ["La", 0.4835, 0.2662, 0.7673], ["O", 0.5664, 0.627, 0.878], ["La", 0.3063, 0.0165, 0.8234], ["Si", 0.7396, 0.0092, 0.4918], ["O", 0.6488, 0.3785, 0.9485], ["O", 0.7995, 0.3215, 0.709], ["Si", 0.3626, 0.4775, 0.6127], ["O", 0.0235, 0.7976, 0.7947], ["O", 0.838, 0.4672, 0.4698], ["Si", 0.7402, 0.8711, 0.8394], ["O", 0.8217, 0.9384, 0.4596], ["O", 0.1488, 0.3309, 0.7779], ["O", 0.9156, 0.2412, 0.4843], ["O", 0.0143, 0.3114, 0.952], ["O", 0.538, 0.1513, 0.8342], ["O", 0.5026, 0.4241, 0.8647], ["Si", 0.519, 0.1553, 0.8828], ["O", 0.3812, 0.7887, 0.6593], ["O", 0.2298, 0.3342, 0.5342], ["Si", 0.6623, 0.0691, 0.7226], ["O", 0.8845, 0.3078, 0.8818], ["O", 0.6603, 0.4789, 0.6856], ["O", 0.9849, 0.7348, 0.9439], ["O", 0.7578, 0.1309, 0.7532], ["O", 0.1605, 0.2863, 0.6122], ["O", 0.9912, 0.1269, 0.9112], ["O", 0.6791, 0.8273, 0.7973], ["O", 0.8911, 0.5233, 0.6873], ["O", 0.3736, 0.3446, 0.5969], ["Si", 0.6024, 0.9323, 0.9165], ["La", 0.2559, 0.5302, 0.5159], ["Si", 0.1131, 0.0503, 0.5144], ["O", 0.3738, 0.95, 0.5407], ["Si", 0.8055, 0.5218, 0.5886], ["O", 0.8254, 0.792, 0.6654], ["O", 0.6447, 0.2008, 0.8997], ["O", 0.7629, 0.4056, 0.6131], ["La", 0.5424, 0.6822, 0.6663], ["O", 0.4195, 0.2287, 0.9021], ["O", 0.2351, 0.8069, 0.8259], ["O", 0.2832, 0.4759, 0.6544]]}, "definitions": "The barrier for holes is the channel's valence edge less the insulator's, and that for electrons is the insulator's conduction edge less the channel's. By our own rule, the glass's valence edge passes over one filled level for every 20 anions, which in oxides usually puts it 0.2 to 0.7 eV under the highest, and with nitrogen can put it further. Its conduction edge passes over up to as many empty levels that are spread over fewer than ten atoms.", "run_times": ["r²SCAN and HSE06 on the channel's crystal in our DFT code (8 atoms): 279 s on 16 vCPUs (AMD EPYC).", "melt, quench and vibrations of the glass with PET-MAD, 6 runs (112 atoms): 1,949 to 2,708 s each on 4 vCPUs (AMD EPYC).", "r²SCAN relaxation of the glass in our DFT code, 6 runs (112 atoms): 209 to 543 s each on 16 vCPUs (AMD EPYC).", "levels of the glass in our DFT code, once with HSE06 and twice with dielectric-dependent PBE0, 6 runs (112 atoms): 307 to 638 s each on 16 vCPUs (AMD EPYC).", "melt and quench of the insulator on the channel with PET-MAD, 10 runs (240 atoms): 573 to 1,141 s each on 16 vCPUs (AMD EPYC, Intel Xeon).", "r²SCAN relaxation of the stack in our DFT code, 10 runs (240 atoms): 208 to 1,021 s each on 16 vCPUs (AMD EPYC, Intel Xeon)."]}